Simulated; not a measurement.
{"formula": "Ba3Sr2Bi3", "space_group": "P6_3/mcm", "property": "a calculation that gave no result", "of": {"calculation": "magnetocrystalline anisotropy", "settings": {"functional": "r2SCAN", "self-consistent": false}}, "method": {"name": "magnetocrystalline anisotropy, for the crystal as relaxed in r²SCAN+rVV10", "program": "dft"}, "notes": ["The remaining notes are on the crystal's structure and ground state.", "Without spin–orbit coupling, the gap in r²SCAN+rVV10 of a compound of Pb, Bi or Po can be far wider than the real one, as it is in PbTe and Bi₂Te₃.", "r²SCAN+rVV10 can choose the wrong magnetic order, or give one to a crystal that really has none."], "caution": "The crystal's structure or ground state is in some doubt; see the notes after the results.", "structure": {"cell": {"a": 10.012, "c": 7.621}, "sites": [["Ba", "6g", 0.2534, 0, 0.25], ["Sr", "4d", "1/3", "2/3", 0], ["Bi", "6g", 0.6061, 0, 0.25]], "relaxed_in": "r²SCAN+rVV10", "starting_structure": "a calculated one from the Alexandria database"}, "ground_state": {"method": "r²SCAN+rVV10", "program": "dft", "energy_above_hull_meV_per_atom": 8, "magnetic_order": "ferromagnetic", "kind_of_order_is_decided_in_this_method": false}, "notes_on_the_results": {"notes": ["The anisotropy is not settled, since in r²SCAN the moments shrink to 0.07 μB or less, from 0.07 in the ground state.", "The remaining notes are on the crystal's structure and ground state.", "The magnetic order is undecided, since a rougher run with opposed spins, which are slight within the atomic spheres, ended near or below parallel spins and wasn't followed up. DFT often gives a metal weak moments that the real one lacks, so this one's may not be real."]}, "run_times": {"this_calculation": ["r²SCAN single point with force-theorem magnetic anisotropy, stopped by an error (16 atoms, 80 k-points, spin-polarised): 89 s on 16 vCPUs (AMD EPYC).", "r²SCAN single point (16 atoms, 80 k-points, spin-polarised): 14 s on 16 vCPUs (AMD EPYC).", "Together these used 27 vCPU-minutes."]}}